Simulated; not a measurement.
{"formula": "MgZnO2", "space_group": "Pmc2_1", "property": "Raman spectrum", "method": {"name": "harmonic modes at Γ, from force constants, Born charges and Raman tensors by perturbation theory in r²SCAN, with Placzek's formula for a powder's areas at 532 nm and 300 K, off resonance", "program": "The DFT code, with our own scripts for the modes, their symmetries and their areas", "known_error": "In our tests on 40 insulators, half of 110 measured Raman lines were met within 1.4%, and nine in ten within 7%; the line of largest area was the one that is measured strongest in 8 of 10 crystals (whose spectra we took from memory), and no efficiency was set against a measured one."}, "notes": ["Strongest means of largest area. Widths aren't calculated, and a narrow line may stand taller.", "Only a few kinds of bond are examined in naming a mode's motion, so it may also stretch others.", "The remaining notes are on the crystal's structure and ground state.", "The gap in r²SCAN is typically 20 to 30% too narrow, by our tests."], "caution": "Some of these results are doubtful; see the notes after them.", "structure": {"cell": {"a": 3.265, "b": 5.614, "c": 5.153}, "sites": [["Mg", "2a", 0, 0.1706, 0], ["Zn", "2b", 0.5, 0.3329, 0.5002], ["O", "2a", 0, 0.1638, 0.6163], ["O", "2b", 0.5, 0.3324, 0.1146]], "relaxed_in": "r²SCAN", "starting_structure": "an ordered model of a disordered alloy, made by putting other elements into a structure from the Materials Project or the Crystallography Open Database and relaxing it with the learned potential PET-OMat"}, "values": {"lines_allowed_by_symmetry": 21, "strongest_line_cm-1": 99, "strongest_line_percent_of_area": 18, "strongest_line_efficiency_1e-9_per_cm_per_sr": 9.6, "total_efficiency_1e-9_per_cm_per_sr": 52, "lines": [{"frequency_cm-1": 99, "symmetry": "A2", "area_percent_of_strongest": 100, "kinetic_energy_and_motion": "Zn 85%"}, {"frequency_cm-1": 122, "symmetry": "A1", "area_percent_of_strongest": 32, "kinetic_energy_and_motion": "Zn 69%, O 18%"}, {"frequency_cm-1": 151, "symmetry": "A2", "area_percent_of_strongest": 8, "kinetic_energy_and_motion": "Mg 61%, O 37%"}, {"frequency_cm-1": 158, "symmetry": "B2", "area_percent_of_strongest": 9, "kinetic_energy_and_motion": "Zn 76%"}, {"frequency_cm-1": 191, "symmetry": "B1", "area_percent_of_strongest": 13, "kinetic_energy_and_motion": "Mg 40%, Zn 36%, O 24%"}, {"frequency_cm-1": 236, "symmetry": "A1", "area_percent_of_strongest": 2, "kinetic_energy_and_motion": "Mg 40%, Zn 38%, O 22%"}, {"frequency_cm-1": 297, "symmetry": "B2", "area_percent_of_strongest": "<1", "kinetic_energy_and_motion": "Zn 41%, Mg 34%, O 25%"}, {"frequency_cm-1": 345, "symmetry": "A1", "area_percent_of_strongest": 41, "kinetic_energy_and_motion": "Mg 43%, Zn 31%, O 26%"}, {"frequency_cm-1": 366, "symmetry": "B2", "area_percent_of_strongest": 10, "kinetic_energy_and_motion": "Mg 51%, O 27%, Zn 22%"}, {"frequency_cm-1": 417, "symmetry": "A2", "area_percent_of_strongest": 78, "kinetic_energy_and_motion": "O 87%; stretches Zn–O"}, {"frequency_cm-1": 429, "symmetry": "A1", "area_percent_of_strongest": 71, "kinetic_energy_and_motion": "O 72%, Mg 23%; stretches Zn–O"}, {"frequency_cm-1": 430, "symmetry": "B1", "area_percent_of_strongest": 30, "kinetic_energy_and_motion": "O 85%; stretches Zn–O"}, {"frequency_cm-1": 451, "symmetry": "B2", "area_percent_of_strongest": 32, "kinetic_energy_and_motion": "O 68%, Mg 28%; stretches Zn–O and Mg–O"}, {"frequency_cm-1": 477, "symmetry": "A1", "area_percent_of_strongest": 19, "kinetic_energy_and_motion": "O 76%, Mg 21%; stretches Mg–O and Zn–O"}, {"frequency_cm-1": 501, "symmetry": "B2", "area_percent_of_strongest": 3, "kinetic_energy_and_motion": "O 61%, Mg 38%; stretches Mg–O"}, {"frequency_cm-1": 517, "symmetry": "A1", "area_percent_of_strongest": 21, "kinetic_energy_and_motion": "O 67%, Mg 33%; stretches Mg–O"}, {"frequency_cm-1": 535, "symmetry": "B2", "area_percent_of_strongest": 3, "kinetic_energy_and_motion": "O 93%; stretches Mg–O"}, {"frequency_cm-1": 548, "symmetry": "A2", "area_percent_of_strongest": 35, "kinetic_energy_and_motion": "O 62%, Mg 38%; stretches Mg–O"}, {"frequency_cm-1": 554, "symmetry": "B2", "area_percent_of_strongest": 5, "kinetic_energy_and_motion": "O 88%; stretches Zn–O and Mg–O"}, {"frequency_cm-1": 555, "symmetry": "B1", "area_percent_of_strongest": 6, "kinetic_energy_and_motion": "O 64%, Mg 36%; stretches Mg–O"}, {"frequency_cm-1": 558, "symmetry": "A1", "area_percent_of_strongest": 25, "kinetic_energy_and_motion": "O 93%; stretches Mg–O and Zn–O"}], "optical_modes_by_where_symmetry_allows_them": {"Raman": "4A2", "Raman and infrared": "7A1 + 3B1 + 7B2"}, "mean_electronic_permittivity": 3.39}, "ground_state": {"method": "r²SCAN", "program": "dft", "energy_above_hull_meV_per_atom": 51, "magnetic_order": "none"}, "notes_on_the_results": {"notes": ["The line at 417 cm⁻¹ is 78% as strong as the strongest, so the calculation's error could make them change places.", "In the vibration at 99 cm⁻¹, with the largest move of an atom taken as 0.1 Å, the first-order changes of length include −0.02 to +0.02 Å for Zn–O (1.97 to 1.99 Å long).", "With a least direct gap of only 2.66 eV in r²SCAN, the Raman strengths are rough, and in our test a gap of 1.2 eV gave ZnO the wrong strongest line. They grow fast as a gap narrows, so any error in the gap shows in them, and a laser of 2.33 eV that is near the real gap, or above it, gives other strengths, by resonance.", "Polar modes are given at their transverse frequencies, with only the Raman area that is scattered within about 15 cm⁻¹ of those. Their longitudinal and oblique waves scatter at other frequencies, up to 671 cm⁻¹, and are left out of the lines, the total and the shares.", "A separate calculation of its harmonic spectrum, by frozen waves, found no imaginary mode at its own wavevectors."]}, "run_times": {"this_property": ["r²SCAN DFPT Γ-point phonons, permittivity and Born charges with their ground state (8 atoms, 160 k-points, further k-points of its own for the field's response): 16 s on 16 vCPUs (AMD EPYC).", "r²SCAN DFPT Raman tensors and χ⁽²⁾ with their ground state (8 atoms, 140 k-points, 324-point k-mesh for the density and further k-points of its own for the field's response): 32 s on 16 vCPUs (AMD EPYC).", "Together these used 13 vCPU-minutes."]}}